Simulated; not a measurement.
{"formula": "CaMn2ZrO6", "space_group": "R3", "property": "effective masses", "method": {"name": "r²SCAN+U without spin–orbit coupling or phonons, as the bare bands' conductivity masses, averaged over each edge's carriers at 300 K", "program": "The DFT code and BoltzTraP2 26.3.1", "known_error": "We have no test on magnets, whose masses depend strongly on the functional and the U."}, "notes": ["A carrier's mass is the harmonic mean over directions.", "The distance to the next band is the least at one k-point, among the states within 0.1 eV of the edge.", "A density-of-states mass is that of one band with both spins which would hold as many carriers.", "The moments are held in their order, which a real crystal may have lost at 300 K. Another order, even of nearly the same energy, can halve or double a heavy mass.", "These masses can depend strongly on the U, and with the same U two codes differed by a quarter in one of our tests. Real carriers in such a crystal may hop as small polarons, which are left out.", "Coordinates of k are in the reciprocal axes of the conventional cell.", "The remaining notes are on the crystal's structure and ground state.", "In our tests on oxides, the gap in r²SCAN with a U missed measured ones by 0.5 eV on average, and was about as often too wide as too narrow.", "r²SCAN+U can choose the wrong magnetic order, or give one to a crystal that really has none."], "caution": "Some of these results are doubtful; see the notes after them.", "structure": {"cell": {"a": 5.314, "c": 14.244}, "sites": [["Ca", "3a", 0, 0, 0], ["Mn", "3a", 0, 0, 0.2171], ["Mn", "3a", 0, 0, 0.7273], ["Zr", "3a", 0, 0, 0.516], ["O", "9b", 0.0452, 0.3625, 0.7988], ["O", "9b", 0.0833, 0.7438, 0.287]], "relaxed_in": "r²SCAN+U (U = 1.7 eV on Mn)", "starting_structure": "a calculated one from the Alexandria database"}, "values": {"electron_mass_mₑ": 2.1, "electron_masses_by_direction_mₑ": {"in the ab plane": 2.1, "along c": 1.9}, "electron_density_of_states_mass_mₑ": 3.1, "effective_density_of_conduction_states_at_300_K_per_cm3": 1.4e+20, "conduction_bottom_at": "zone-boundary point k = (0, 0.5, 1)", "distance_to_the_next_conduction_band_of_its_spin_eV": 0.77, "distance_to_the_conduction_bottom_of_the_other_spin_eV": 1.63, "hole_mass_mₑ": 0.89, "hole_masses_by_direction_mₑ": {"in the ab plane": 0.86, "along c": 0.97}, "hole_density_of_states_mass_mₑ": 1.9, "effective_density_of_valence_states_at_300_K_per_cm3": 6.8e+19, "valence_top_at": "zone-boundary point k = (0.5, 0, 0.5)", "distance_to_the_next_valence_band_of_its_spin_eV": 0.26, "distance_to_the_valence_top_of_the_other_spin_eV": 1.95}, "ground_state": {"method": "r²SCAN+U", "program": "dft", "energy_above_hull_meV_per_atom": 74, "magnetic_order": "ferromagnetic"}, "notes_on_the_results": {"notes": ["The gap of these bands, 0.72 eV, is well under HSE06's, 1.43, but HSE06 can overstate the gaps of such compounds, so either may be the nearer."]}, "run_times": {"this_property": ["r²SCAN+U single point with band energies, 5 runs (10 atoms, 7×7×7 k-mesh, spin-polarised): from 17 s (bands at 78 k-points) to 38 s (bands at 320 k-points) on 16 vCPUs (AMD EPYC), summing to 2.5 min.", "BoltzTraP2, band interpolation and Boltzmann transport (10 atoms, 4 bands, 601 irreducible k-points): 13 s on 4 vCPUs (AMD EPYC).", "Together these used 40 vCPU-minutes."]}}